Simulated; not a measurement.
{"formula": "Ag3TeF8", "space_group": "C222", "property": "magnetic moments under pressure", "method": {"name": "r²SCAN, from cells of slightly less and more volume with the shape and atoms relaxed, at 0 K", "program": "dft", "known_error": "In our tests of r²SCAN on three strongly magnetic metals, the net moment's fall with pressure was within 12% of the measured one in two of them, but three times too small in YFe₂, and in 29 crystals whose d ln m/d ln V was 1 or more, another meta-GGA found no magnetic order in half, and typically differed by a factor of two in the rest."}, "notes": ["The values leave out spin–orbit coupling.", "The remaining notes are on the crystal's structure and ground state.", "Without a U, r²SCAN can turn an insulating oxide or halide with moments into a metal.", "r²SCAN can give a metal moments that are too large, or that the real one lacks, and can choose the wrong order."], "caution": "Some of these results are doubtful; see the notes after them.", "structure": {"cell": {"a": 5.618, "b": 11.233, "c": 7.08}, "sites": [["Ag", "2a", 0, 0, 0], ["Ag", "4k", 0.25, 0.25, 0.7667], ["Te", "2d", 0, 0, 0.5], ["F", "4g", 0, 0.1876, 0], ["F", "4h", 0, 0.1872, 0.5], ["F", "8l", 0.2429, 0.0212, 0.7173]], "relaxed_in": "r²SCAN", "starting_structure": "a calculated one from the Alexandria database"}, "values": {"log_moment_slope_with_log_volume": -0.04, "hydrostatic_bulk_modulus_GPa": 19.4}, "ground_state": {"method": "r²SCAN", "program": "dft", "energy_above_hull_meV_per_atom": 160, "magnetic_order": "ferromagnetic"}, "notes_on_the_results": {"notes": ["With 2% less and more volume (steps of 0.02 in ln V), and the shape and atoms relaxed, in the same magnetic order, the pressure changes by +0.44 and −0.34 GPa, which is a bulk modulus of 19.4 GPa. Each 1% of volume changes a by 0.72%, b by 0.21% and c by 0.07%.", "The integral of the spin density's size, which is 0.09 μB per atom, changes by +0.08% when squeezed and by −0.09% when stretched, so d ln m/d ln V is −0.04. The net moment doesn't change.", "Its elastic constants didn't settle whether the structure is mechanically stable, and these results are for it with its symmetry kept.", "The remaining notes are on the crystal's structure and ground state.", "The ground state's Fermi level lies about 0.3 eV below a gap of about 2.9 eV, with 1 hole between them for every 12 atoms."]}, "run_times": {"this_property": ["r²SCAN relaxation in a fixed cell, 8 runs (12 atoms, 480 k-points, spin-polarised): from 33 s (1 step) to 1.9 min (5 steps) on 16 vCPUs (AMD EPYC), summing to 9.8 min."]}}